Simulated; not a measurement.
{"material": "amorphous SiO₂/largely crystalline HfO₂ with an oxide layer of 75% Ti and 25% Y", "family": "dipole layers between amorphous silica and largely crystalline hafnia", "design": {"dopant": "Ti", "codopant": "Y", "share": 25}, "added_cations_1e14_per_cm2": {"Ti": 5.44, "Y": 1.81}, "method": "Learned potentials made this structure. NEP89 quenched the two films, and PET-MAD relaxed them, and then, with every mass set to 25 u, melted the middle of the stack at 5000 K, held it at 3200 K for 4.5 ps, cooled it to 1400 K in 9 ps and then to 100 K, and relaxed it. r²SCAN at 500 eV (PAW, Γ point, dipole correction) then relaxed it for up to 12 steps, towards 0.12 eV/Å. Atoms tagged 0 stayed where the potentials put them, and those tagged 2 moved as one body. The undoped stacks' and crystalline oxides' values were calculated beforehand in the DFT code, with the same PAW files. A threshold shift is the vacuum step of a blank, which is the same stack with a layer of HfO₂, less this stack's.", "check_against_measurements": "This method missed its check: for six elements, differences between mean shifts were 0.32 V off, where 0.25 was allowed and predicting no change gives 0.44. That supports a large change's direction, and not its size. The other quantities are unchecked. Measured with Ti alone, in other stacks: about +0.25 V for 1 nm of its oxide (Maeng et al., Applied Physics Letters 96, 082905, 2010). Measured with Y alone, in other stacks: −0.14 V for 0.1 nm of its oxide, and −0.22 V for 0.7 nm (Zheng et al., IEEE Transactions on Electron Devices, 2022).", "limits": "There is no silicon channel, gate metal or fixed charge, and the layer was put at the interface by hand. The potentials have no explicit long-range electrostatics. PET-MAD's energies favour large dipoles more than r²SCAN's do, so it probably exaggerates differences between layers. The slab's free faces can set its gap. The melt's height is fixed by an assumed volume for each oxide, which the added thickness mostly repeats.", "note": "This is one small glass. Its step scatters from glass to glass by 0.6 to 1.2 V, depending on the layer, so only the mean of many is a prediction. A state's shares are as the DFT code divides it among the atoms, and another division would give other shares.", "zero_of_the_shifts": "The blank only adds HfO₂ to HfO₂, which should shift nothing, yet its vacuum step lies 0.26 ± 0.05 V from that of the stack with no layer, for an unknown cause. So the zero of these shifts is unsure by about that much, and those from the blank were mostly more negative than the measured ones. This layer's mean shift is negative from the blank and positive from the stack with no layer, so the calculation doesn't show which way it moves a threshold.", "threshold_shift_of_all_cells_V": {"mean": -0.105, "standard_error": 0.063, "cells": 127, "mean_from_the_stack_with_no_layer": 0.158}, "r2SCAN": {"vacuum_step_hafnia_less_silica_eV": -1.159, "slab_gap_eV": 3.19, "highest_filled_state_shares": {"O": 0.95, "Si": 0.0, "Hf": 0.04, "Y": 0.0, "Ti": 0.0}, "lowest_empty_state_shares": {"O": 0.22, "Si": 0.01, "Hf": 0.01, "Y": 0.01, "Ti": 0.75}, "threshold_shift_V": 0.161, "largest_force_left_eV_per_angstrom": 0.06, "dopants": {"Ti": {"effective_coordination_number": 4.41, "oxygen_bond_angstrom": 1.87, "share_of_its_oxygens_on_Si": 0.4, "share_of_its_oxygens_on_Hf": 0.56}, "Y": {"effective_coordination_number": 6.06, "oxygen_bond_angstrom": 2.274, "share_of_its_oxygens_on_Si": 0.18, "share_of_its_oxygens_on_Hf": 0.91}}, "Si_O_Si_bridges": 42, "oxygens_on_one_Si": 12, "O_O_bonds": 0}, "structure_from_the_learned_potentials": {"cell_angstrom": [10.5, 10.5, 29.0], "elements": "O O Si Si Si Si O Si O O O Si O O O O O O O O Si Si Si Si O O O O O O O Si O O O O O O Si O Si O O O Si Si Si Si O O Si Si Si O O O Si O O O O O O Si Si Si O O O O O O Hf O O O Hf O Hf O O Hf Hf O Hf O O O O Hf O Hf Hf O O O O O O O O O O O O O O O O Hf O O Hf Hf O Hf O O O O Hf Hf Hf O Hf Hf Hf Hf O O O O O O Hf O O O O Hf Hf O O Hf O O Y Ti O Ti O Ti O Ti O O Y Ti O O Ti O O O O O O", "tags": "01000011111001110101001001000010001001101101101111101111101100010011000011211122222122212221112211222121211111121222211212121221121122211211212111111111111111111111111", "positions_angstrom": [[1.488, 1.186, 7.03], [3.325, 1.479, 9.77], [5.208, 3.607, 6.374], [2.001, 6.512, 8.595], [0.108, 1.765, 7.724], [2.524, 10.424, 6.804], [8.266, 2.957, 11.661], [9.443, 3.834, 14.629], [5.345, 2.164, 14.8], [3.557, 10.342, 12.98], [8.623, 1.952, 9.581], [10.142, 4.735, 8.024], [2.964, 9.984, 8.323], [9.399, 8.629, 10.606], [4.702, 9.937, 10.549], [3.256, 2.708, 13.462], [0.076, 7.246, 5.23], [8.151, 7.59, 12.646], [6.92, 10.474, 6.242], [5.906, 9.119, 12.725], [5.449, 0.636, 6.576], [6.545, 5.991, 6.516], [4.591, 5.336, 11.815], [3.738, 6.014, 6.239], [5.057, 3.62, 7.99], [6.741, 3.894, 9.901], [7.717, 6.801, 5.76], [5.443, 2.107, 5.897], [2.614, 6.814, 5.406], [1.752, 9.341, 5.872], [2.19, 7.067, 10.083], [5.653, 4.68, 9.054], [9.348, 0.839, 7.215], [1.266, 7.563, 7.599], [6.851, 8.105, 10.46], [9.539, 5.99, 7.204], [3.376, 6.123, 7.824], [10.219, 10.437, 15.71], [9.671, 7.968, 12.093], [9.103, 8.836, 6.345], [4.943, 10.315, 12.137], [0.596, 1.654, 9.265], [10.342, 3.314, 7.244], [1.593, 10.472, 11.04], [8.25, 3.47, 10.087], [9.23, 7.217, 6.16], [4.862, 2.577, 13.282], [6.616, 7.792, 12.044], [4.619, 5.186, 10.187], [9.209, 4.523, 9.352], [1.792, 1.442, 10.32], [4.172, 0.146, 9.202], [1.924, 6.818, 11.669], [8.27, 4.858, 14.171], [0.282, 6.747, 11.923], [2.359, 8.115, 12.51], [8.545, 1.384, 11.154], [7.96, 9.428, 8.44], [1.501, 2.575, 11.451], [7.613, 0.064, 10.879], [6.523, 4.466, 5.948], [3.907, 4.44, 5.811], [3.986, 0.092, 6.057], [7.971, 9.205, 10.031], [1.427, 7.761, 5.982], [8.323, 10.082, 7.013], [5.444, 1.371, 12.321], [2.992, 5.646, 12.139], [5.176, 6.732, 6.049], [1.083, 5.178, 8.635], [6.45, 5.825, 8.166], [5.37, 0.556, 8.196], [4.257, 1.442, 16.49], [6.536, 7.0, 15.275], [7.639, 4.235, 21.947], [1.17, 0.848, 13.897], [9.45, 4.641, 18.214], [9.381, 5.715, 20.026], [7.639, 8.016, 23.326], [0.644, 6.769, 21.745], [4.139, 4.241, 21.957], [5.89, 5.351, 22.23], [4.137, 8.019, 23.332], [0.924, 0.496, 17.903], [5.889, 0.107, 22.239], [0.639, 4.24, 21.956], [9.389, 1.47, 23.719], [5.998, 5.64, 19.91], [2.388, 1.475, 23.726], [4.139, 2.771, 23.35], [5.889, 1.472, 23.717], [0.603, 7.106, 19.565], [7.594, 7.109, 19.5], [2.413, 2.849, 20.008], [2.389, 9.167, 23.763], [2.389, 3.919, 23.77], [0.802, 5.707, 18.11], [2.822, 10.191, 16.208], [9.385, 3.915, 23.768], [0.642, 9.494, 21.947], [4.131, 1.522, 21.763], [5.985, 2.073, 17.566], [2.388, 6.724, 23.71], [7.174, 8.711, 17.918], [7.638, 1.517, 21.761], [9.064, 2.23, 14.615], [0.818, 8.429, 17.916], [3.839, 3.006, 17.931], [5.834, 8.154, 19.888], [5.782, 4.12, 18.304], [0.357, 3.206, 18.595], [4.127, 6.77, 21.746], [9.515, 9.47, 17.639], [0.641, 8.017, 23.331], [5.891, 9.163, 23.758], [2.389, 0.113, 22.244], [7.639, 9.49, 21.94], [4.057, 0.369, 18.256], [5.75, 10.261, 16.409], [4.137, 9.494, 21.947], [7.07, 8.817, 15.749], [0.639, 2.77, 23.351], [4.145, 1.782, 19.722], [9.39, 6.72, 23.698], [0.732, 1.55, 19.673], [9.389, 5.351, 22.23], [2.389, 5.357, 22.235], [4.168, 6.89, 19.614], [5.819, 0.25, 19.995], [5.892, 3.917, 23.769], [8.91, 8.32, 16.178], [5.66, 2.98, 19.987], [5.887, 6.723, 23.697], [0.641, 1.522, 21.764], [7.639, 2.768, 23.347], [2.336, 0.255, 20.093], [9.324, 8.233, 19.414], [9.388, 9.16, 23.756], [4.178, 8.349, 18.065], [2.45, 9.488, 18.386], [9.39, 0.107, 22.24], [7.842, 10.33, 14.502], [7.637, 6.764, 21.743], [2.296, 4.311, 18.598], [7.909, 6.065, 17.742], [6.42, 4.333, 16.31], [7.559, 1.604, 19.472], [1.518, 2.616, 13.247], [2.351, 2.247, 16.011], [1.41, 0.738, 15.998], [7.867, 3.571, 18.68], [9.53, 0.258, 13.996], [5.601, 6.553, 12.218], [1.831, 9.831, 12.676], [9.507, 0.601, 20.083], [8.367, 0.634, 17.584], [7.354, 1.668, 15.938], [5.585, 9.503, 18.508], [2.396, 5.571, 20.144], [5.173, 4.031, 12.606], [7.545, 5.572, 15.783], [4.06, 5.442, 18.195], [9.394, 4.32, 16.218], [0.415, 3.908, 13.94], [9.626, 0.913, 12.225], [2.414, 8.064, 19.857], [10.349, 9.085, 13.11]]}, "structure_after_r2SCAN": {"cell_angstrom": [10.5, 10.5, 29.0], "elements": "O O Si Si Si Si O Si O O O Si O O O O O O O O Si Si Si Si O O O O O O O Si O O O O O O Si O Si O O O Si Si Si Si O O Si Si Si O O O Si O O O O O O Si Si Si O O O O O O Hf O O O Hf O Hf O O Hf Hf O Hf O O O O Hf O Hf Hf O O O O O O O O O O O O O O O O Hf O O Hf Hf O Hf O O O O Hf Hf Hf O Hf Hf Hf Hf O O O O O O Hf O O O O Hf Hf O O Hf O O Y Ti O Ti O Ti O Ti O O Y Ti O O Ti O O O O O O", "tags": "01000011111001110101001001000010001001101101101111101111101100010011000011211122222122212221112211222121211111121222211212121221121122211211212111111111111111111111111", "positions_angstrom": [[1.488, 1.186, 7.03], [3.358, 1.497, 9.743], [5.208, 3.607, 6.374], [2.001, 6.512, 8.595], [0.108, 1.765, 7.724], [2.524, 10.424, 6.804], [8.292, 2.913, 11.624], [9.599, 3.865, 14.448], [5.504, 2.142, 14.648], [3.67, 10.337, 12.963], [8.6, 1.951, 9.509], [10.142, 4.735, 8.024], [2.964, 9.984, 8.323], [9.457, 8.587, 10.552], [4.723, 9.9, 10.518], [3.391, 2.664, 13.324], [0.076, 7.246, 5.23], [8.224, 7.599, 12.621], [6.92, 10.474, 6.242], [5.998, 9.119, 12.692], [5.449, 0.636, 6.576], [6.545, 5.991, 6.516], [4.643, 5.345, 11.796], [3.738, 6.014, 6.239], [5.057, 3.62, 7.99], [6.738, 3.902, 9.912], [7.717, 6.801, 5.76], [5.443, 2.107, 5.897], [2.614, 6.814, 5.406], [1.752, 9.341, 5.872], [2.22, 7.056, 10.08], [5.653, 4.68, 9.054], [9.348, 0.839, 7.215], [1.266, 7.563, 7.599], [6.904, 8.068, 10.436], [9.539, 5.99, 7.204], [3.376, 6.123, 7.824], [10.381, 10.395, 15.54], [9.744, 7.96, 12.048], [9.103, 8.836, 6.345], [5.028, 10.3, 12.082], [0.598, 1.63, 9.263], [10.342, 3.314, 7.244], [1.69, 10.457, 10.996], [8.243, 3.457, 10.066], [9.23, 7.217, 6.16], [4.992, 2.564, 13.154], [6.683, 7.776, 12.02], [4.626, 5.215, 10.171], [9.208, 4.519, 9.35], [1.823, 1.436, 10.288], [4.172, 0.146, 9.202], [1.979, 6.793, 11.667], [8.402, 4.853, 13.974], [0.339, 6.725, 11.916], [2.441, 8.093, 12.485], [8.594, 1.362, 11.074], [7.96, 9.428, 8.44], [1.558, 2.604, 11.382], [7.668, 0.03, 10.861], [6.523, 4.466, 5.948], [3.907, 4.44, 5.811], [3.986, 0.092, 6.057], [8.019, 9.172, 10.015], [1.427, 7.761, 5.982], [8.323, 10.082, 7.013], [5.545, 1.358, 12.182], [3.044, 5.623, 12.142], [5.176, 6.732, 6.049], [1.083, 5.178, 8.635], [6.45, 5.825, 8.166], [5.37, 0.556, 8.196], [4.419, 1.399, 16.304], [6.67, 6.99, 15.126], [7.817, 4.197, 21.732], [1.28, 0.87, 13.751], [9.615, 4.615, 18.015], [9.553, 5.674, 19.817], [7.818, 7.978, 23.111], [0.822, 6.731, 21.53], [4.318, 4.202, 21.742], [6.068, 5.313, 22.016], [4.316, 7.981, 23.117], [1.084, 0.451, 17.721], [6.068, 0.069, 22.024], [0.818, 4.202, 21.742], [9.567, 1.432, 23.504], [6.172, 5.606, 19.706], [2.567, 1.437, 23.511], [4.317, 2.733, 23.135], [6.068, 1.434, 23.502], [0.778, 7.059, 19.356], [7.753, 7.075, 19.306], [2.584, 2.819, 19.785], [2.568, 9.129, 23.548], [2.568, 3.881, 23.555], [0.971, 5.671, 17.901], [2.965, 10.168, 16.009], [9.564, 3.877, 23.553], [0.82, 9.456, 21.732], [4.31, 1.484, 21.548], [6.14, 2.018, 17.401], [2.566, 6.686, 23.495], [7.336, 8.667, 17.719], [7.816, 1.479, 21.546], [9.262, 2.253, 14.469], [0.986, 8.387, 17.715], [4.015, 2.974, 17.717], [5.994, 8.125, 19.691], [5.959, 4.092, 18.106], [0.504, 3.169, 18.393], [4.306, 6.732, 21.531], [9.684, 9.43, 17.458], [0.82, 7.979, 23.116], [6.07, 9.125, 23.543], [2.568, 0.075, 22.029], [7.818, 9.452, 21.725], [4.215, 0.324, 18.058], [5.902, 10.236, 16.22], [4.316, 9.456, 21.732], [7.238, 8.807, 15.566], [0.817, 2.732, 23.136], [4.326, 1.754, 19.514], [9.569, 6.682, 23.484], [0.902, 1.519, 19.469], [9.568, 5.313, 22.016], [2.567, 5.319, 22.02], [4.334, 6.853, 19.402], [5.989, 0.215, 19.785], [6.071, 3.879, 23.554], [9.066, 8.29, 15.985], [5.837, 2.956, 19.781], [6.066, 6.685, 23.482], [0.819, 1.484, 21.549], [7.818, 2.73, 23.132], [2.504, 0.222, 19.884], [9.49, 8.183, 19.207], [9.566, 9.122, 23.541], [4.339, 8.305, 17.86], [2.614, 9.444, 18.193], [9.569, 0.069, 22.025], [7.991, 10.368, 14.348], [7.816, 6.725, 21.528], [2.462, 4.269, 18.379], [8.04, 6.018, 17.554], [6.593, 4.272, 16.104], [7.736, 1.56, 19.264], [1.645, 2.643, 13.165], [2.493, 2.232, 15.834], [1.556, 0.716, 15.836], [8.049, 3.503, 18.433], [9.673, 0.281, 13.848], [5.651, 6.557, 12.205], [1.949, 9.815, 12.63], [9.686, 0.552, 19.867], [8.528, 0.586, 17.372], [7.515, 1.69, 15.782], [5.747, 9.464, 18.309], [2.562, 5.537, 19.922], [5.284, 4.04, 12.534], [7.685, 5.555, 15.595], [4.236, 5.406, 17.994], [9.561, 4.37, 16.016], [0.572, 3.995, 13.782], [9.754, 0.901, 12.058], [2.586, 8.029, 19.656], [10.444, 9.09, 13.022]]}, "run_times": ["melt and quench of 2 cells with the learned potential PET-MAD, 64 runs (167 atoms): 3,027 to 7,310 s each on 4 vCPUs (AMD EPYC, Intel Xeon).", "r²SCAN relaxation, 128 runs (167 atoms): 113 to 884 s each on 16 vCPUs (AMD EPYC, Intel Xeon).", "HSE06 single point, 4 runs (167 atoms): 478 to 940 s each on 16 vCPUs (AMD EPYC, Intel Xeon)."]}